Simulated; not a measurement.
{"formula": "ZrV4Mo5", "space_group": "P4/mmm", "property": "electric field gradients and quadrupole couplings", "method": {"name": "r²SCAN", "program": "dft", "known_error": "In our tests on 74 crystals, 83 quadrupole couplings of various elements lay typically 10% from the measured ones, and within 25% four times in five, though small ones can be far off."}, "notes": ["The gradients are for atoms at rest. Vzz is the tensor's principal value of largest size. A coupling is the size of eQVzz/h, for the isotope's tabulated quadrupole moment Q (Stone, IAEA, INDC(NDS)-0833, 2021). A site's number counts its element's sites in the structure's order."], "caution": "Some of these results are doubtful; see the notes after them.", "structure": {"cell": {"a": 3.094, "c": 15.793}, "sites": [["Zr", "1a", 0, 0, 0], ["V", "2g", 0, 0, 0.2102], ["V", "2g", 0, 0, 0.4041], ["Mo", "1d", 0.5, 0.5, 0.5], ["Mo", "2h", 0.5, 0.5, 0.1181], ["Mo", "2h", 0.5, 0.5, 0.3082]], "relaxed_in": "r²SCAN", "starting_structure": "a guess, made by putting other elements into a known structure and scaling its cell"}, "values": {"sites": {"Zr": {"Vzz_1e21_V_per_m2": -3.75, "asymmetry": 0.0, "isotope": "91Zr", "quadrupole_coupling_size_MHz": 16.0, "highest_NQR_line_MHz": 4.79}, "V1": {"Vzz_1e21_V_per_m2": -0.09, "asymmetry": 0.0, "Vzz_axis": "along c", "isotope": "51V", "quadrupole_coupling_size_MHz": 0.109, "highest_NQR_line_MHz": 0.023}, "V2": {"Vzz_1e21_V_per_m2": -0.27, "asymmetry": 0.0, "Vzz_axis": "along c", "isotope": "51V", "quadrupole_coupling_size_MHz": 0.334, "highest_NQR_line_MHz": 0.072}, "Mo1": {"Vzz_1e21_V_per_m2": -0.51, "asymmetry": 0.0, "isotope": "95Mo", "quadrupole_coupling_size_MHz": 0.269, "highest_NQR_line_MHz": 0.081}, "Mo2": {"Vzz_1e21_V_per_m2": 5.63, "asymmetry": 0.0, "isotope": "95Mo", "quadrupole_coupling_size_MHz": 2.99, "highest_NQR_line_MHz": 0.898}, "Mo3": {"Vzz_1e21_V_per_m2": -1.11, "asymmetry": 0.0, "isotope": "95Mo", "quadrupole_coupling_size_MHz": 0.589, "highest_NQR_line_MHz": 0.177}}}, "ground_state": {"method": "r²SCAN", "program": "dft", "energy_above_hull_meV_per_atom": 81, "magnetic_order": "none"}, "notes_on_the_results": {"notes": ["At V1, a coarser mesh of k-points changes the gradient by 33%.", "By Löwdin's projections, V1's d orbitals hold 3.90 electrons, and dxy + dx²−y² − (dxz + dyz)/2 − dz² is −0.03, with z along the axis of Vzz; V2's d orbitals hold 3.91 electrons, and dxy + dx²−y² − (dxz + dyz)/2 − dz² is −0.01, with z along the axis of Vzz. These counts move charge from anions to cations, so they compare only between sites with like neighbours, and to about 0.03 electron. A positive imbalance makes Vzz more positive, but uneven p orbitals, which aren't counted, often outweigh it.", "At Zr, Mo1, Mo2 and Mo3, a coarser mesh of k-points may change the gradient by up to a quarter, or by 0.04 × 10²¹ V/m² where it is small."]}, "run_times": {"this_property": ["r²SCAN single point with electric field gradients, 2 runs (10 atoms): 15 s (2,646 k-points) and 16 s (1,350 k-points) on 16 vCPUs (AMD EPYC).", "r²SCAN single point (10 atoms, 576 k-points): 30 s on 4 vCPUs (AMD EPYC).", "Together these used 10 vCPU-minutes."]}}